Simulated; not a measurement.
{"formula": "BaGa2GeO6", "space_group": "C2/c", "property": "infrared spectrum", "method": {"name": "r²SCAN, from the harmonic vibrations at Γ and the Born charges", "program": "dft", "known_error": "In our tests of r²SCAN on 200 measured infrared and Raman lines of 41 crystals, half of the frequencies were within 1.6% and nine in ten within 7%, soft ones worst, but no intensity was compared with a measurement."}, "notes": ["By symmetry, the optical modes are 14Ag + 16Bg, seen in Raman spectra alone; and 13Au + 14Bu, seen in infrared spectra alone.", "Only a few kinds of bond are examined in naming a mode's motion, so it may also stretch others.", "The lines are at their harmonic, transverse frequencies, and a negative one is imaginary. Stability away from Γ wasn't calculated. Intensities are areas, averaged over directions and for a mole of the formula as it's written. A relative one has the largest as 100, and is null where symmetry forbids the line. Brackets give the direction of the field that is absorbed. Only the main shares of the kinetic energy are given.", "The remaining notes are on the crystal's structure and ground state.", "The gap in r²SCAN is typically 20 to 30% too narrow, by our tests."], "caution": "Some of these results are doubtful; see the notes after them.", "values": {"infrared_active_lines": 27, "strongest_line_cm-1": null, "as_calculated_for_the_unstable_structure": {"strongest_line_cm-1": 788, "its_intensity_km_per_mol": 869, "total_intensity_km_per_mol": 5815, "highest_polar_longitudinal_frequency_cm-1": 917, "lines": [{"frequency_cm-1": -29, "symmetry": "Bg", "relative_intensity": null, "raman_active": true, "kinetic_energy": "Ba 63%, O 25%"}, {"frequency_cm-1": 56, "symmetry": "Bu (⊥ b)", "relative_intensity": 6, "raman_active": false, "kinetic_energy": "Ba 64%, O 15%"}, {"frequency_cm-1": 60, "symmetry": "Ag", "relative_intensity": null, "raman_active": true, "kinetic_energy": "Ba 48%, Ga 25%, O 17%"}, {"frequency_cm-1": 69, "symmetry": "Bg", "relative_intensity": null, "raman_active": true, "kinetic_energy": "O 46%, Ga 42%"}, {"frequency_cm-1": 78, "symmetry": "Ag", "relative_intensity": null, "raman_active": true, "kinetic_energy": "Ba 44%, Ga 31%, O 18%"}, {"frequency_cm-1": 84, "symmetry": "Bu (⊥ b)", "relative_intensity": 0, "raman_active": false, "kinetic_energy": "O 71%, Ga 19%"}, {"frequency_cm-1": 93, "symmetry": "Bg", "relative_intensity": null, "raman_active": true, "kinetic_energy": "Ba 61%, O 17%"}, {"frequency_cm-1": 94, "symmetry": "Au (∥ b)", "relative_intensity": 6, "raman_active": false, "kinetic_energy": "Ba 66%"}, {"frequency_cm-1": 112, "symmetry": "Bg", "relative_intensity": null, "raman_active": true, "kinetic_energy": "O 49%, Ge 34%"}, {"frequency_cm-1": 129, "symmetry": "Ag", "relative_intensity": null, "raman_active": true, "kinetic_energy": "Ga 63%, O 19%"}, {"frequency_cm-1": 133, "symmetry": "Bu (⊥ b)", "relative_intensity": 1, "raman_active": false, "kinetic_energy": "O 36%, Ga 36%, Ba 27%"}, {"frequency_cm-1": 155, "symmetry": "Bg", "relative_intensity": null, "raman_active": true, "kinetic_energy": "O 44%, Ba 31%, Ga 21%"}, {"frequency_cm-1": 172, "symmetry": "Au (∥ b)", "relative_intensity": 0, "raman_active": false, "kinetic_energy": "O 73%, Ge 20%"}, {"frequency_cm-1": 175, "symmetry": "Ag", "relative_intensity": null, "raman_active": true, "kinetic_energy": "Ga 52%, O 42%"}, {"frequency_cm-1": 189, "symmetry": "Au (∥ b)", "relative_intensity": 4, "raman_active": false, "kinetic_energy": "Ga 51%, O 47%"}, {"frequency_cm-1": 193, "symmetry": "Bu (⊥ b)", "relative_intensity": 6, "raman_active": false, "kinetic_energy": "Ga 40%, O 40%"}, {"frequency_cm-1": 198, "symmetry": "Bg", "relative_intensity": null, "raman_active": true, "kinetic_energy": "O 46%, Ga 39%"}, {"frequency_cm-1": 203, "symmetry": "Ag", "relative_intensity": null, "raman_active": true, "kinetic_energy": "O 68%, Ge 25%"}, {"frequency_cm-1": 207, "symmetry": "Bu (⊥ b)", "relative_intensity": 10, "raman_active": false, "kinetic_energy": "O 52%, Ga 39%"}, {"frequency_cm-1": 222, "symmetry": "Au (∥ b)", "relative_intensity": 0, "raman_active": false, "kinetic_energy": "O 74%, Ga 25%"}, {"frequency_cm-1": 227, "symmetry": "Bg", "relative_intensity": null, "raman_active": true, "kinetic_energy": "O 46%, Ga 31%"}, {"frequency_cm-1": 228, "symmetry": "Au (∥ b)", "relative_intensity": 19, "raman_active": false, "kinetic_energy": "O 52%, Ga 41%"}, {"frequency_cm-1": 230, "symmetry": "Bu (⊥ b)", "relative_intensity": 20, "raman_active": false, "kinetic_energy": "O 72%"}, {"frequency_cm-1": 239, "symmetry": "Ag", "relative_intensity": null, "raman_active": true, "kinetic_energy": "O 61%, Ga 38%"}, {"frequency_cm-1": 250, "symmetry": "Bu (⊥ b)", "relative_intensity": 21, "raman_active": false, "kinetic_energy": "O 50%, Ge 28%"}, {"frequency_cm-1": 251, "symmetry": "Bg", "relative_intensity": null, "raman_active": true, "kinetic_energy": "O 41%, Ga 25%, Ba 17%"}, {"frequency_cm-1": 269, "symmetry": "Ag", "relative_intensity": null, "raman_active": true, "kinetic_energy": "O 80%, Ga 18%"}, {"frequency_cm-1": 284, "symmetry": "Au (∥ b)", "relative_intensity": 14, "raman_active": false, "kinetic_energy": "Ga 52%, O 36%"}, {"frequency_cm-1": 300, "symmetry": "Bg", "relative_intensity": null, "raman_active": true, "kinetic_energy": "O 70%, Ga 22%"}, {"frequency_cm-1": 317, "symmetry": "Ag", "relative_intensity": null, "raman_active": true, "kinetic_energy": "O 72%"}, {"frequency_cm-1": 326, "symmetry": "Bu (⊥ b)", "relative_intensity": 57, "raman_active": false, "kinetic_energy": "O 68%, Ge 18%"}, {"frequency_cm-1": 343, "symmetry": "Bu (⊥ b)", "relative_intensity": 6, "raman_active": false, "kinetic_energy": "O 63%, Ga 23%"}, {"frequency_cm-1": 353, "symmetry": "Bg", "relative_intensity": null, "raman_active": true, "kinetic_energy": "O 37%, Ge 33%, Ga 30%"}, {"frequency_cm-1": 354, "symmetry": "Au (∥ b)", "relative_intensity": 23, "raman_active": false, "kinetic_energy": "O 62%, Ga 22%, Ge 16%"}, {"frequency_cm-1": 376, "symmetry": "Ag", "relative_intensity": null, "raman_active": true, "kinetic_energy": "O 84%"}, {"frequency_cm-1": 405, "symmetry": "Au (∥ b)", "relative_intensity": 0, "raman_active": false, "kinetic_energy": "O 88%"}, {"frequency_cm-1": 409, "symmetry": "Bg", "relative_intensity": null, "raman_active": true, "kinetic_energy": "O 69%, Ga 24%"}, {"frequency_cm-1": 428, "symmetry": "Ag", "relative_intensity": null, "raman_active": true, "kinetic_energy": "O 83%"}, {"frequency_cm-1": 433, "symmetry": "Bg", "relative_intensity": null, "raman_active": true, "kinetic_energy": "O 66%, Ga 25%"}, {"frequency_cm-1": 434, "symmetry": "Bu (⊥ b)", "relative_intensity": 32, "raman_active": false, "kinetic_energy": "O 61%, Ga 27%"}, {"frequency_cm-1": 435, "symmetry": "Au (∥ b)", "relative_intensity": 5, "raman_active": false, "kinetic_energy": "O 64%, Ga 28%"}, {"frequency_cm-1": 466, "symmetry": "Au (∥ b)", "relative_intensity": 13, "raman_active": false, "kinetic_energy": "O 87%"}, {"frequency_cm-1": 475, "symmetry": "Bu (⊥ b)", "relative_intensity": 78, "raman_active": false, "kinetic_energy": "O 66%, Ge 27%"}, {"frequency_cm-1": 517, "symmetry": "Ag", "relative_intensity": null, "raman_active": true, "kinetic_energy": "O 81%"}, {"frequency_cm-1": 533, "symmetry": "Bg", "relative_intensity": null, "raman_active": true, "kinetic_energy": "O 72%, Ge 16%"}, {"frequency_cm-1": 666, "symmetry": "Au (∥ b)", "relative_intensity": 75, "raman_active": false, "kinetic_energy": "O 94%", "motion": "stretches Ga–O"}, {"frequency_cm-1": 673, "symmetry": "Bg", "relative_intensity": null, "raman_active": true, "kinetic_energy": "O 93%", "motion": "stretches Ga–O"}, {"frequency_cm-1": 691, "symmetry": "Ag", "relative_intensity": null, "raman_active": true, "kinetic_energy": "O 88%", "motion": "stretches Ga–O"}, {"frequency_cm-1": 693, "symmetry": "Bu (⊥ b)", "relative_intensity": 98, "raman_active": false, "kinetic_energy": "O 89%", "motion": "stretches Ga–O"}, {"frequency_cm-1": 779, "symmetry": "Ag", "relative_intensity": null, "raman_active": true, "kinetic_energy": "O 89%", "motion": "stretches Ge–O and Ga–O"}, {"frequency_cm-1": 788, "symmetry": "Bu (⊥ b)", "relative_intensity": 100, "raman_active": false, "kinetic_energy": "O 86%", "motion": "stretches Ge–O"}, {"frequency_cm-1": 792, "symmetry": "Bg", "relative_intensity": null, "raman_active": true, "kinetic_energy": "O 88%", "motion": "stretches Ge–O and Ga–O"}, {"frequency_cm-1": 828, "symmetry": "Au (∥ b)", "relative_intensity": 13, "raman_active": false, "kinetic_energy": "O 93%", "motion": "stretches Ga–O and Ge–O"}, {"frequency_cm-1": 881, "symmetry": "Bg", "relative_intensity": null, "raman_active": true, "kinetic_energy": "O 90%", "motion": "stretches Ge–O and Ga–O"}, {"frequency_cm-1": 887, "symmetry": "Bu (⊥ b)", "relative_intensity": 36, "raman_active": false, "kinetic_energy": "O 89%", "motion": "stretches Ge–O and Ga–O"}, {"frequency_cm-1": 894, "symmetry": "Ag", "relative_intensity": null, "raman_active": true, "kinetic_energy": "O 98%", "motion": "stretches Ge–O and Ga–O"}, {"frequency_cm-1": 896, "symmetry": "Au (∥ b)", "relative_intensity": 25, "raman_active": false, "kinetic_energy": "O 96%", "motion": "stretches Ga–O and Ge–O"}]}}, "structure": {"cell": {"a": 11.437, "b": 9.546, "c": 6.595, "beta": 122.06}, "sites": [["Ba", "4e", 0, 0.1972, 0.25], ["Ga", "8f", 0.2046, 0.4414, 0.1339], ["Ge", "4e", 0, 0.8153, 0.25], ["O", "8f", 0.104, 0.0813, 0.6888], ["O", "8f", 0.1092, 0.2759, 0.0106], ["O", "8f", 0.1722, 0.445, 0.3846]], "relaxed_in": "r²SCAN", "starting_structure": "a calculated one from the Alexandria database"}, "ground_state": {"method": "r²SCAN", "program": "dft", "energy_above_hull_meV_per_atom": 102, "magnetic_order": "none"}, "notes_on_the_results": {"notes": ["The second strongest line, at 693 cm⁻¹, is 98% as strong as the strongest, so a small error could make them change places. No line or strength counts as a value, since the structure is unstable.", "The Born charges, as means over directions and each element's atoms, are 2.63 for Ba, 2.88 for Ga, 3.20 for Ge and −1.93 for O. A line's dipole needn't follow from the mean Born charges, since their principal values run from 2.15 to 3.08 for Ba and from −2.90 to −1.13 for O.", "An imaginary frequency means that in r²SCAN the crystal would distort along that vibration. Moving the atoms along the vibration at 29i cm⁻¹ would lower the space group to P-1."]}, "run_times": {"this_property": ["r²SCAN DFPT Γ-point phonons, permittivity and Born charges with their ground state (20 atoms, 32 k-points, further k-points of its own for the field's response): 55 s on 16 vCPUs (Intel Xeon)."]}}